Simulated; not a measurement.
{"material": "amorphous GeO₂", "defect": "Gd in place of Ge", "method": "These results are calculated by density functional theory, in the hybrid HSE06 unless a key names another functional. The film is modelled by 6 periodic cells, with no surface, which were chosen from 11 for a low energy and a wide gap. First the learned potential PET-MAD-S 1.6 quenched them from the melt at about 60 K/ps, with springs to keep hot anions from pairing. r²SCAN then aged each by keeping whichever of over 100 local disturbances lowered it, and r²SCAN+rVV10 relaxed it to zero stress. Plain r²SCAN then relaxed its atoms once more. Each site is a random Ge atom of a cell. The film only relaxes about the defect, and isn't melted or annealed with it, so an impurity that was there during growth may be bonded otherwise. Our plane-wave PAW DFT code relaxed each charge at fixed volume and spin, first in r²SCAN (500 eV) from distorted starts and from the neighbouring charges' structures, and then in HSE06 (450 eV) from the best of those, at the k-point (¼, ¼, ¼), with Γ too for the band edges. Spin–orbit coupling and zero-point motion are left out. Charged cells have Kumagai and Oba's correction, and vertical levels that of Gake et al., both in our own code, with the film's dielectric constants from perturbation theory in r²SCAN, at Γ in one to three of its cells.", "known_error": "In our tests, mostly on vacancies, H and main-group guests in oxides and nitrides, a site's thermodynamic level in HSE06 moved by 0.05 eV in VASP at the same structures (root mean square), by 0.2 in a cell four times as large, and by 0.2 with 60% more starts, which moved a mean of six sites by 0.1. Most hardly moved, and a few by 1 eV or more. Those starts moved HSE06's vertical levels by 0.4 eV, and formation energies in both HSE06 and r²SCAN by 0.2, apart from two sites in Si₃N₄. Where we compared them, HSE06's gaps of such cells lay from about 1.5 eV under measured ones (SiO₂ and AlN) to about 1 over (Nb₂O₅), so whether a level near an edge is in a real film's gap isn't settled.", "check_against_measurements": "In HSE06, eleven vertical levels in amorphous oxides were 0.9 eV from measured absorption, photoemission and detrapping energies (root mean square), which misses our bar of 0.6, though an absorption also has the attraction that these leave out. The error in a change was 1.2 eV, against 2.1 for predicting none. HSE06's thermodynamic levels in two silicate glasses failed against redox potentials in melts: under 80% of pairs were in order, and changes were worse than predicting none. A melt compensates each charge and these cells don't, and the errors follow the defect's charge, by about 1 eV for each unit.", "warnings": ["Where a relaxed state has an unpaired hole on the film's anions, its spin was only tried parallel to the 4f shell's."], "definitions": "A level is the Fermi level at which two relaxed charges are equal in energy, whatever barrier lies between them. A vertical level keeps the atoms of its first charge, and has no attraction between electron and hole. Each method's edges are its own highest filled and lowest empty levels of the same cell with nothing added. They can be tail states, and they and the film's own traps can lie on the miscoordinated atoms that a fast quench leaves. U is the level at which a charge gains an electron less that at which it loses one. It is given only at sites where every carrier is on or beside the defect, and the spin on the Gd changes in both steps with no bond between anions made or broken, so its mean needn't be the difference of the mean levels. A carrier counts as spread if under about half of it lies in a sphere of 15 atoms' volume. So small a cell can't hold a shallow, hydrogen-like state. A state with no unpaired electron is spin-restricted. Each method has its own state of each charge, which is the lowest that it found, except that one with a spread carrier has to be 0.7 eV lower to count, and one with a carrier trapped elsewhere 0.5 eV. Charges that weren't tried can be lower, as the film itself can trap further carriers. A bond is any contact within 0.45 Å of the covalent radii's sum that no third atom bridges at over 80°. Formation energies have the Fermi level at the method's own valence edge, and exchange atoms with hcp Gd and Ge. They leave out what the glass itself gained, where undoing the defect shows a gain. If the Gd held all the change, its formal valence would be the charge plus 4. An atom's spin or share is that in its Voronoi cell.", "charges_tried": ["0", "−1"], "site": "6 of 6", "place_angstrom": [3.63, 7.49, 2.4], "bonds_of_the_Ge_that_was_there_in_r2scan": "O at 1.74, O at 1.74, O at 1.76, O at 1.77 Å", "the_host_cells_atoms_by_number_of_bonds_in_r2scan": {"Ge": {"4": 36}, "O": {"2": 72}}, "structure_before_relaxing_made_from_the_r2scan_host": {"lattice_angstrom": [[12.216, -0.336, -0.375], [-0.352, 12.298, 0.174], [-0.378, 0.186, 11.481]], "positions_angstrom": {"Ge1": [4.86, 0.44, 0.19], "Ge2": [6.83, 8.52, 10.1], "Ge3": [-0.54, 3.35, 10.43], "Ge4": [0.73, 9.36, 10.86], "Ge5": [4.32, 2.21, 8.97], "Ge6": [9.07, 8.0, 1.31], "Ge7": [1.39, 0.42, 5.83], "Ge8": [5.92, 10.61, 8.27], "Ge9": [1.84, 3.31, 5.37], "Ge10": [2.24, 6.26, 4.77], "Ge11": [1.4, 2.48, 8.1], "Ge12": [11.34, 9.26, 7.46], "Ge13": [0.03, 0.58, 3.05], "Ge14": [2.13, 7.08, 8.0], "Ge15": [7.05, 9.04, 5.98], "Ge16": [1.27, 8.75, 3.51], "Ge17": [6.58, 1.39, 7.22], "Ge18": [6.08, 2.75, 1.65], "Ge19": [10.29, 5.98, 3.48], "Ge20": [3.29, 4.46, 1.14], "Ge21": [4.14, 5.23, 9.86], "Ge22": [1.81, 9.72, 6.42], "Ge23": [4.03, 10.02, 10.54], "Ge24": [-0.35, 6.58, 10.3], "Ge25": [1.88, 1.79, 1.03], "Ge26": [6.91, 4.95, 11.27], "Ge27": [7.38, 5.02, 2.96], "Ge28": [11.21, 3.07, 3.67], "Ge29": [9.01, 1.97, 5.55], "Ge30": [6.43, 7.96, 3.19], "Ge31": [9.42, 6.96, 6.29], "Ge32": [11.46, 10.01, 1.29], "Ge33": [9.22, 1.82, 8.48], "Ge34": [9.28, 11.52, 6.87], "Ge35": [8.71, 6.24, 9.04], "O36": [11.63, 1.87, 2.5], "O37": [2.03, 3.4, 1.7], "O38": [2.29, 3.55, 7.04], "O39": [2.88, 4.55, 10.86], "O40": [0.54, 10.41, 0.48], "O41": [0.18, 3.42, 8.85], "O42": [-0.02, 9.72, 9.33], "O43": [9.75, 2.62, 7.01], "O44": [10.88, 11.55, 1.84], "O45": [1.59, 0.6, 2.27], "O46": [3.52, 6.52, 8.88], "O47": [2.37, 8.69, 2.14], "O48": [0.56, 1.89, -0.12], "O49": [5.15, 1.23, 10.16], "O50": [9.58, 0.33, 5.34], "O51": [1.99, 6.26, 6.47], "O52": [7.41, 7.42, 8.84], "O53": [8.11, 7.6, -0.08], "O54": [2.33, 1.67, 4.97], "O55": [-0.35, 4.98, 11.04], "O56": [7.47, 2.04, 8.59], "O57": [10.27, 6.95, 2.03], "O58": [6.99, 3.31, 3.04], "O59": [6.51, 3.29, 11.62], "O60": [4.78, 3.91, 1.82], "O61": [9.41, 0.08, 8.22], "O62": [2.63, 1.84, 9.15], "O63": [5.15, 8.23, 2.01], "O64": [6.4, 11.95, 7.29], "O65": [4.89, 1.72, 7.39], "O66": [8.73, 5.37, 3.98], "O67": [9.08, 5.65, 7.42], "O68": [2.01, 11.43, 6.69], "O69": [8.31, 10.18, 6.35], "O70": [6.22, 6.23, 3.46], "O71": [10.04, 9.28, 0.63], "O72": [10.02, 8.15, 7.45], "O73": [4.78, 3.89, 8.95], "O74": [5.81, 9.23, 7.19], "O75": [5.75, 1.04, 1.59], "O76": [2.24, 9.49, 4.76], "O77": [9.56, 2.81, 4.15], "O78": [-0.15, 12.2, 4.83], "O79": [3.34, 1.26, 0.28], "O80": [10.88, 10.87, 7.05], "O81": [10.2, 6.75, 9.81], "O82": [3.65, 7.04, 4.11], "O83": [11.3, 4.65, 2.97], "O84": [0.3, 7.75, 11.42], "O85": [0.6, 6.76, 8.8], "O86": [2.43, 4.57, 4.33], "O87": [7.99, 8.47, 2.6], "O88": [8.1, 4.91, 10.01], "O89": [4.17, 11.19, 11.86], "O90": [10.01, 2.49, 9.87], "O91": [5.13, 8.65, 10.6], "O92": [2.62, 8.74, 7.64], "O93": [0.89, 7.09, 3.99], "O94": [7.26, 2.0, 5.72], "O95": [0.08, 3.34, 5.4], "O96": [2.45, 9.33, 10.61], "O97": [4.36, 10.87, 9.03], "O98": [10.63, 6.73, 5.05], "O99": [-0.19, 9.58, 3.14], "O100": [7.88, 5.41, 1.32], "O101": [7.87, 7.52, 5.71], "O102": [6.14, 9.1, 4.48], "O103": [7.12, 10.16, 9.5], "O104": [0.17, 9.12, 6.52], "O105": [5.48, 5.87, 10.8], "O106": [0.64, 1.18, 7.22], "O107": [3.06, 6.14, 1.46], "Gd108": [3.63, 7.49, 2.4]}}, "gap_in_hse06_ev": 5.16, "gap_in_r2scan_ev": 3.88, "levels": [{"charges": "0/−1", "above_valence_edge_in_hse06_ev": 2.24, "below_conduction_edge_in_hse06_ev": 2.92, "above_valence_edge_in_r2scan_ev": 1.46, "notes_on_hse06": ["Here the spin changes on the atoms beside the Gd, and hardly on the Gd itself."]}], "vertical_levels": [{"from_charge": "0", "to_charge": "−1", "above_valence_edge_in_hse06_ev": 4.44, "below_conduction_edge_in_hse06_ev": 0.72}, {"from_charge": "−1", "to_charge": "0", "above_valence_edge_in_hse06_ev": 0.72, "below_conduction_edge_in_hse06_ev": 4.44}], "states_in_hse06": [{"charge": "0", "unpaired_electrons": 8, "carriers": "on or beside the defect", "lowest_of_the_charges_tried_at_fermi_levels": "below 2.24 eV", "formation_energy_in_r2scan_ev": -2.12, "bonds_of_the_added_Gd": "O at 2.10, O at 2.15, O at 2.24, O at 2.40, O at 2.51, O at 2.81 Å", "atoms_with_most_spin": [{"atom": "Gd108", "spin": 6.97}, {"atom": "O82", "spin": 0.69, "from_the_added_atom_angstrom": 2.4, "bonds": "Ge at 1.76, Gd at 2.40 Å"}, {"atom": "O107", "spin": 0.31, "from_the_added_atom_angstrom": 2.2, "bonds": "Ge at 1.71, Gd at 2.24 Å"}], "other_minima": [{"uncorrected_energy_over_this_in_hse06_ev": 0.3, "unpaired_electrons": 8}], "unpaired_electrons_tried_in_either_method": [8], "starts": {"HSE06": 3, "r²SCAN": 12}, "largest_force_ev_per_angstrom": 0.017, "relaxed_positions_of_atoms_that_moved_over_0.15_angstrom": {"Ge2": [6.86, 8.62, 10.31], "Ge3": [-0.52, 3.28, 10.29], "Ge6": [9.03, 7.99, 1.55], "Ge7": [1.63, 0.37, 5.64], "Ge10": [2.18, 6.19, 4.41], "Ge12": [11.55, 9.35, 7.56], "Ge14": [2.22, 7.0, 7.74], "Ge15": [7.19, 9.02, 6.24], "Ge16": [1.18, 8.67, 3.29], "Ge18": [5.99, 2.94, 1.75], "Ge20": [3.14, 4.38, 1.1], "Ge22": [1.89, 9.68, 6.19], "Ge23": [4.17, 10.2, 10.57], "Ge24": [-0.11, 6.51, 10.12], "Ge25": [1.85, 1.45, 0.81], "Ge26": [6.89, 5.1, 11.45], "Ge27": [7.26, 5.16, 3.2], "Ge30": [6.49, 8.18, 3.39], "Ge31": [9.59, 6.96, 6.47], "Ge33": [9.14, 1.97, 8.48], "Ge34": [9.33, 11.54, 7.17], "Ge35": [8.88, 6.34, 9.26], "O37": [2.28, 2.97, 1.53], "O39": [2.86, 4.79, 10.83], "O40": [0.25, 10.37, 0.3], "O41": [0.02, 3.09, 8.65], "O42": [0.43, 9.58, 9.27], "O45": [1.48, 0.39, 2.12], "O47": [2.01, 8.85, 1.81], "O48": [0.51, 1.78, -0.25], "O49": [5.14, 1.46, 10.27], "O50": [9.58, 0.19, 5.54], "O51": [2.26, 6.26, 6.16], "O52": [7.67, 7.63, 9.1], "O53": [7.89, 7.7, 0.25], "O54": [2.44, 1.7, 4.82], "O55": [-0.09, 4.89, 10.81], "O56": [7.4, 2.16, 8.53], "O57": [10.21, 6.84, 2.13], "O58": [6.74, 3.48, 3.23], "O59": [6.59, 3.42, 11.8], "O60": [4.77, 4.19, 1.66], "O61": [9.35, 0.23, 8.4], "O62": [2.65, 2.16, 9.24], "O63": [5.42, 8.62, 2.16], "O66": [8.72, 5.25, 4.12], "O67": [9.2, 5.71, 7.66], "O68": [2.36, 11.36, 6.21], "O69": [8.37, 10.13, 6.86], "O70": [6.25, 6.45, 3.77], "O72": [10.33, 8.13, 7.55], "O74": [5.9, 9.16, 7.43], "O75": [5.44, 1.29, 1.67], "O76": [2.27, 9.17, 4.58], "O77": [9.51, 2.53, 4.06], "O79": [3.14, 0.56, 0.06], "O80": [10.9, 10.95, 7.57], "O81": [10.45, 6.74, 9.93], "O82": [3.53, 6.82, 3.48], "O83": [11.24, 4.56, 3.1], "O84": [0.74, 7.61, 11.19], "O85": [0.69, 6.59, 8.53], "O86": [2.23, 4.47, 4.13], "O87": [8.19, 8.46, 2.98], "O88": [8.18, 5.13, 10.3], "O89": [4.6, 11.32, 11.84], "O90": [9.96, 2.71, 9.82], "O92": [2.61, 8.69, 7.45], "O93": [0.76, 7.04, 3.83], "O95": [0.03, 3.1, 5.38], "O96": [2.62, 9.5, 10.96], "O98": [10.68, 6.62, 5.16], "O100": [7.7, 5.56, 1.54], "O101": [8.02, 7.53, 5.95], "O102": [6.3, 9.25, 4.77], "O103": [7.02, 10.29, 9.74], "O104": [0.18, 9.52, 6.43], "O106": [1.05, 0.93, 7.19], "O107": [2.58, 5.87, 1.73], "Gd108": [3.75, 7.72, 1.27]}}, {"charge": "−1", "unpaired_electrons": 7, "carriers": "on or beside the defect", "lowest_of_the_charges_tried_at_fermi_levels": "above 2.24 eV", "formation_energy_in_r2scan_ev": -0.66, "correction_included_in_hse06_ev": 0.13, "bonds_of_the_added_Gd": "O at 2.13, O at 2.15, O at 2.19, O at 2.23, O at 2.62 Å", "atoms_with_most_spin": [{"atom": "Gd108", "spin": 6.98}], "other_minima": [{"uncorrected_energy_over_this_in_hse06_ev": 0.36, "unpaired_electrons": 7}], "unpaired_electrons_tried_in_either_method": [7], "starts": {"HSE06": 2, "r²SCAN": 15}, "largest_force_ev_per_angstrom": 0.022, "relaxed_positions_of_atoms_that_moved_over_0.15_angstrom": {"Ge2": [6.85, 8.53, 10.28], "Ge4": [0.81, 9.33, 11.27], "Ge6": [9.01, 7.97, 1.51], "Ge7": [1.6, 0.44, 5.64], "Ge10": [2.19, 6.34, 4.53], "Ge12": [11.54, 9.32, 7.81], "Ge14": [2.12, 7.03, 7.81], "Ge15": [7.18, 9.0, 6.22], "Ge16": [0.98, 8.75, 3.35], "Ge20": [3.22, 4.28, 0.94], "Ge21": [4.17, 5.2, 9.7], "Ge22": [1.78, 9.77, 6.27], "Ge24": [-0.19, 6.53, 10.26], "Ge25": [1.89, 1.41, 0.78], "Ge27": [7.25, 5.09, 3.12], "Ge29": [9.08, 1.77, 5.58], "Ge30": [6.49, 8.09, 3.37], "Ge31": [9.6, 6.97, 6.48], "Ge32": [11.21, 10.07, 1.31], "Ge33": [9.14, 1.97, 8.51], "Ge34": [9.33, 11.48, 7.26], "Ge35": [8.83, 6.26, 9.22], "O36": [11.76, 1.91, 2.44], "O37": [2.36, 2.9, 1.51], "O39": [3.0, 4.32, 10.66], "O40": [0.12, 10.42, 0.35], "O41": [0.08, 3.21, 8.69], "O42": [0.43, 9.49, 9.5], "O44": [10.68, 11.64, 1.88], "O45": [1.46, 0.35, 2.09], "O47": [1.79, 8.95, 1.82], "O48": [0.54, 1.76, -0.28], "O49": [5.12, 1.43, 10.19], "O50": [9.75, 0.15, 5.63], "O51": [1.97, 6.25, 6.28], "O52": [7.61, 7.53, 9.05], "O53": [7.94, 7.6, 0.18], "O54": [2.42, 1.76, 4.82], "O55": [-0.12, 4.89, 10.9], "O56": [7.39, 2.18, 8.51], "O58": [6.79, 3.38, 3.17], "O59": [6.62, 3.29, 11.75], "O60": [4.82, 4.1, 1.62], "O61": [9.25, 0.22, 8.43], "O63": [5.54, 8.59, 2.07], "O66": [8.71, 5.23, 4.05], "O67": [9.22, 5.67, 7.61], "O68": [2.29, 11.45, 6.36], "O69": [8.4, 10.11, 6.77], "O70": [6.2, 6.35, 3.67], "O71": [9.77, 9.32, 0.73], "O72": [10.32, 8.09, 7.62], "O73": [4.84, 3.94, 8.71], "O74": [5.89, 9.13, 7.4], "O75": [5.45, 1.2, 1.6], "O76": [1.98, 9.5, 4.57], "O77": [9.6, 2.48, 4.1], "O79": [3.13, 0.47, 0.02], "O80": [10.81, 10.88, 7.92], "O81": [10.34, 6.68, 9.98], "O82": [3.45, 7.23, 3.82], "O84": [0.5, 7.61, 11.43], "O85": [0.63, 6.66, 8.69], "O86": [2.34, 4.61, 4.18], "O87": [8.21, 8.3, 3.01], "O88": [8.15, 4.99, 10.19], "O89": [4.62, 11.26, 11.8], "O90": [9.99, 2.67, 9.84], "O92": [2.56, 8.69, 7.42], "O93": [0.71, 7.09, 3.88], "O94": [7.33, 1.74, 5.67], "O96": [2.6, 9.39, 11.12], "O99": [-0.53, 9.6, 3.16], "O100": [7.7, 5.45, 1.45], "O101": [8.02, 7.5, 5.97], "O102": [6.3, 9.17, 4.74], "O103": [7.03, 10.2, 9.72], "O104": [0.09, 9.62, 6.63], "O106": [0.85, 1.03, 7.11], "O107": [2.69, 5.82, 1.3], "Gd108": [3.63, 7.69, 1.68]}}]}